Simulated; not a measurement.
{"formula": "Zr2CoH5", "space_group": "P4/ncc", "property": "Bader charges", "method": {"name": "r²SCAN, with Bader's analysis of the density", "program": "our DFT code", "known_error": "In our tests on over 100 crystals, our DFT code's and VASP's mean charges of an element differed by 0.01 e in the median, and by about 0.3 e at most, in perchlorates, where our DFT code's match a calculation with all the electrons."}, "notes": ["Sites are numbered by element in the order of the structure's list, and are given only where an element's atoms differ by 0.05 e or more.", "A Bader charge is not an oxidation state: in a salt it's usually smaller, and in an alloy it also counts how the atoms share the space.", "Our own script averages the atoms' charges, and gives any maximum of the density on a bond between two like atoms of a non-metal or metalloid to those atoms.", "Electrons between the atoms, as in an electride, count as an atom's unless the density has a maximum there.", "The remaining notes are on the crystal's structure and ground state.", "r²SCAN can give a metal moments that are too large, or that the real one lacks, and can choose the wrong order."], "structure": {"origin_choice": 2, "cell": {"a": 6.859, "c": 5.701}, "sites": [["Zr", "8f", 0.0885, 0.9115, 0.25], ["Co", "4c", 0.25, 0.25, 0.014], ["H", "4b", 0.75, 0.25, 0], ["H", "16g", 0.0347, 0.1641, 0.0699]], "relaxed_in": "r²SCAN", "starting_structure": "a measured one, of the deuterated compound, from the Crystallography Open Database"}, "values": {"mean_charges_e": {"Zr": 1.68, "Co": -0.11, "H": -0.65}, "charges_of_unlike_sites_e": {"H1": -0.7, "H2": -0.64}, "mean_basin_volumes_Å3": {"Zr": 13.5, "Co": 12.9, "H": 5.4}}, "ground_state": {"method": "r²SCAN", "program": "our DFT code", "energy_above_hull_meV_per_atom": 43, "magnetic_order": "ferromagnetic"}, "run_times": {"this_property": ["Our DFT code, r²SCAN single point with Bader charges (32 atoms, 300 k-points, spin-polarised): 68 s on 16 vCPUs (AMD EPYC)."]}}